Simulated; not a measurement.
{"formula": "Y2ZrS5", "space_group": "Cmcm", "property": "spin–orbit splittings at the band edges", "method": {"name": "r²SCAN with spin–orbit coupling", "program": "dft", "known_error": "In our tests on 11 semiconductors with no atom heavier than tellurium, r²SCAN's split-off energies were typically 5% under the measured ones (in Carrier and Wei, arXiv:cond-mat/0403409), while its gaps are usually too narrow, and its spin splittings have had only one test against measurement (Sakano et al., arXiv:1205.3005)."}, "notes": ["The bands, and so the gap, were made self-consistent with spin–orbit coupling, with no atom moved.", "The crystal has an inversion, which with time reversal keeps every level twofold, so no band's spins are split.", "Coordinates of k are in the reciprocal axes of the conventional cell.", "The remaining notes are on the crystal's structure and ground state.", "The gap in r²SCAN+rVV10 is typically 20 to 30% too narrow, by our tests."], "caution": "The crystal's structure or ground state is in some doubt; see the notes after the results.", "structure": {"cell": {"a": 5.204, "b": 12.984, "c": 12.7}, "sites": [["Y", "8f", 0, 0.1458, 0.0612], ["Zr", "4c", 0, 0.8064, 0.25], ["S", "4c", 0, 0.262, 0.25], ["S", "8f", 0, 0.0493, 0.6235], ["S", "8f", 0, 0.3115, 0.5814]], "relaxed_in": "r²SCAN+rVV10", "starting_structure": "a calculated one from the Alexandria database"}, "values": {"r²SCAN_gap_without_the_coupling_eV": 1.99, "r²SCAN_gap_with_the_coupling_eV": 1.99, "valence_top_at": "Γ", "conduction_bottom_at": "near k = (0.17, 1, 0)", "valence_spin_splitting_meV": 0, "valence_spin_splitting_coefficient_α_eV_Å": 0, "conduction_spin_splitting_meV": 0, "conduction_spin_splitting_coefficient_α_eV_Å": 0}, "ground_state": {"method": "r²SCAN+rVV10", "program": "dft", "energy_above_hull_meV_per_atom": 120, "magnetic_order": "none"}, "notes_on_the_results": {"notes": ["Without the coupling, neither edge is a threefold level that lies clear of the other bands, so no split-off energy is given.", "The remaining notes are on the crystal's structure and ground state.", "The crystal lies 120 meV per atom above another structure of this formula, one from the Materials Project in space group Pnma."]}, "run_times": {"this_property": ["r²SCAN single point, 2 runs (16 atoms): 11 s (24 k-points) and 21 s (80 k-points) on 4 vCPUs (AMD EPYC).", "r²SCAN single point with band energies (16 atoms, 24 k-points, bands at 50 k-points): 11 s on 16 vCPUs (AMD EPYC).", "r²SCAN single point with band energies (16 atoms, 24 k-points, bands at 11 k-points): 13 s on 4 vCPUs (AMD EPYC).", "r²SCAN+SOC single point with band energies (16 atoms, 24 k-points, with a search for the band edges over many further k-points): 11 s on 16 vCPUs (AMD EPYC).", "Together these used 8.9 vCPU-minutes."]}}